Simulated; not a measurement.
{"formula": "Sr4SnN4", "space_group": "P-1", "property": "electric field gradients and quadrupole couplings", "method": {"name": "r²SCAN", "program": "dft", "known_error": "In our tests on 74 crystals, 83 quadrupole couplings of various elements lay typically 10% from the measured ones, and within 25% four times in five, though small ones can be far off."}, "notes": ["The gradients are for atoms at rest. Vzz is the tensor's principal value of largest size. A coupling is the size of eQVzz/h, for the isotope's tabulated quadrupole moment Q (Stone, IAEA, INDC(NDS)-0833, 2021). A site's number counts its element's sites in the structure's order.", "Spin–orbit coupling is left out, which can move the gradients at and beside Sn. In our tests it moved some heavy elements' by next to nothing, and Bi's in Bi₂Se₃ by over half."], "caution": "Some of these results are doubtful; see the notes after them.", "values": {"sites": {"Sr1": {"Vzz_1e21_V_per_m2": -6.57, "asymmetry": 0.94, "isotope": "87Sr", "quadrupole_coupling_size_MHz": 48.4, "highest_NQR_line_MHz": 7.47}, "Sr2": {"Vzz_1e21_V_per_m2": 12.4, "asymmetry": 0.44, "isotope": "87Sr", "quadrupole_coupling_size_MHz": 91.7, "highest_NQR_line_MHz": 15.0}, "Sr3": {"Vzz_1e21_V_per_m2": -13.0, "asymmetry": 0.72, "isotope": "87Sr", "quadrupole_coupling_size_MHz": 96.0, "highest_NQR_line_MHz": 15.3}, "Sr4": {"Vzz_1e21_V_per_m2": 12.1, "asymmetry": 0.35, "isotope": "87Sr", "quadrupole_coupling_size_MHz": 88.9, "highest_NQR_line_MHz": 14.7}, "Sn": {"Vzz_1e21_V_per_m2": -4.57, "asymmetry": 0.46}, "N1": {"Vzz_1e21_V_per_m2": 3.93, "asymmetry": 0.43, "Vzz_axis": "towards a neighbouring Sn", "isotope": "14N", "quadrupole_coupling_size_MHz": 1.94, "highest_NQR_line_MHz": 1.67}, "N2": {"Vzz_1e21_V_per_m2": 4.12, "asymmetry": 0.54, "Vzz_axis": "towards a neighbouring Sn", "isotope": "14N", "quadrupole_coupling_size_MHz": 2.04, "highest_NQR_line_MHz": 1.8}, "N3": {"Vzz_1e21_V_per_m2": 4.94, "asymmetry": 0.2, "Vzz_axis": "towards a neighbouring Sn", "isotope": "14N", "quadrupole_coupling_size_MHz": 2.44, "highest_NQR_line_MHz": 1.95}, "N4": {"Vzz_1e21_V_per_m2": 4.15, "asymmetry": 0.36, "Vzz_axis": "towards a neighbouring Sn", "isotope": "14N", "quadrupole_coupling_size_MHz": 2.05, "highest_NQR_line_MHz": 1.72}}}, "structure": {"cell": {"a": 6.413, "b": 6.499, "c": 9.521, "alpha": 71.56, "beta": 79.43, "gamma": 67.96}, "sites": [["Sr", "2i", 0.225, 0.4287, 0.327], ["Sr", "2i", 0.2293, 0.9573, 0.1092], ["Sr", "2i", 0.2614, 0.7726, 0.5215], ["Sr", "2i", 0.273, 0.5091, 0.932], ["Sn", "2i", 0.2843, 0.1512, 0.7439], ["N", "2i", 0.0212, 0.2983, 0.8927], ["N", "2i", 0.1005, 0.1709, 0.5759], ["N", "2i", 0.4844, 0.3678, 0.6936], ["N", "2i", 0.4924, 0.8213, 0.8638]], "relaxed_in": "r²SCAN", "starting_structure": "a calculated one from the Materials Project"}, "ground_state": {"method": "r²SCAN", "program": "dft", "energy_above_hull_meV_per_atom": 30, "magnetic_order": "none"}, "notes_on_the_results": {"notes": ["By Löwdin's projections, N2's p orbital along the axis of Vzz holds 1.28 electrons, and the two across it 1.49 each on average; N3's p orbital along the axis of Vzz holds 1.28 electrons, and the two across it 1.50 each on average; N4's p orbital along the axis of Vzz holds 1.28 electrons, and the two across it 1.48 each on average. These counts move charge from anions to cations, so they compare only between sites with like neighbours, and to about 0.03 electron. In our tests such counts followed large changes of a gradient, but not always those of about 10%.", "Where the asymmetry is near 1, Vzz's sign and axis say little.", "The remaining notes are on the crystal's structure and ground state.", "At its size, the gap in r²SCAN is typically 20 to 40% too narrow, by our tests, and can be under half the real one."]}, "run_times": {"this_property": ["r²SCAN single point with electric field gradients (18 atoms, 120 k-points): 13 s on 16 vCPUs (AMD EPYC).", "r²SCAN single point (18 atoms, 120 k-points): 25 s on 16 vCPUs (AMD EPYC).", "Together these used 10 vCPU-minutes."]}}